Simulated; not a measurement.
{"material": "amorphous Si₀.₆Hf₀.₄O₂ on GaN", "family": "amorphous insulators on GaN and silicon carbide", "design": {"channel": "GaN", "host": "Si", "guest": "Hf", "share": 0.4, "nitrogen": 0}, "what": "one periodic stack of amorphous Si₀.₆Hf₀.₄O₂ and GaN(0001), with two interfaces", "formula": "Ga120Hf15H18N120O85Si23", "method": "Quenched from the melt with the learned potential PET-MAD, and partly relaxed in r²SCAN with the channel's inner planes held. The barriers use this stack's line-up, HSE06 edges for the channel, and dielectric-dependent PBE0 edges for the vibrating glass. The channel is two mirrored halves, whose backs are capped with hydrogen and face each other across a gap.", "check_against_measurements": {"summary": "Barriers for holes were compared with 18 photoemission values from three groups, mostly of simple oxides on GaN. A change of insulator within one group's values was 0.63 eV off, against 1.03 eV for predicting no change, but among the metal oxides alone it was hardly better than predicting no change. Barriers for electrons failed the same check (1.6 eV off, no better than no change), and oxynitrides, the interface's own dipole and the other properties are unchecked.", "properties": {"barrier for holes": {"bar": "missed, with an error in a change of 0.63 eV, where 0.5 was allowed and predicting no change gives 1.03", "least_change_taken_as_resolved": "0.65 eV"}}, "failed": {"barrier for electrons": "an error in a change of 1.63 eV, against a bar of 0.50 and 1.60 for predicting no change"}}, "known_limit": "Against 12 measured cases on GaN and SiC, ten of this method's conduction edges were within about 0.8 eV, as often high as low. MgO's was about 3 eV too low, and that of an oxide of Al and Ti 1.5 eV too high. So a change in the barrier for electrons between insulators was no better than predicting none.", "caveats": ["By our own rule, a cell is partly crystallised if its cations' strongest Bragg peak is over half a perfect crystal's. Glassy ones have 0.15 to 0.4 of it, and some lie between.", "The hybrid's gaps of these glasses can miss those of real films by about 2 eV either way. Silica's is 9.9 eV against a measured 8.9 (Afanas'ev and Stesmans, 2000), and MgO's barriers on GaN are 2.3 eV for holes and 0.1 for electrons, against a measured 1.2 and 2.8 (Supardan and colleagues, 2019)."], "against_photoemission": "This very pair wasn't compared. In the check's SiO₂ on GaN, the barrier for holes is within 0.1 eV of the median of 2 series of measurements (whose values span 1.2 eV). This design may miss by another amount.", "quench_ps": 13.8, "partly_crystallised": false, "strongest_bragg_peak_of_the_cations": 0.193, "barriers_ev": {"electrons": 3.338, "holes": 1.488}, "r2scan_gap_at_one_k_point_ev": 1.927, "largest_force_left_ev_angstrom": 0.151, "structure_from_learned_potential": {"lattice_angstrom": [[9.567, 5.524, 0.0], [-9.567, 5.524, 0.0], [0.0, 0.0, 47.284]], "sites_fractional": [["Ga", 0.9962, 0.4998, 0.5904], ["Ga", 0.1654, 0.8276, 0.5929], ["Ga", 0.0046, 0.9963, 0.5917], ["Ga", 0.1701, 0.3389, 0.5929], ["Ga", 0.3307, 0.6654, 0.5936], ["Ga", 0.3361, 0.1721, 0.5956], ["Ga", 0.5015, 0.5076, 0.5961], ["Ga", 0.6682, 0.833, 0.5916], ["Ga", 0.4979, 0.9975, 0.593], ["Ga", 0.6661, 0.3313, 0.5936], ["Ga", 0.8324, 0.6639, 0.591], ["Ga", 0.8451, 0.1628, 0.5965], ["N", 0.1652, 0.6645, 0.5785], ["N", 0.33, 0.0021, 0.5804], ["N", 0.1676, 0.1691, 0.5807], ["N", 0.3353, 0.5016, 0.5798], ["N", 0.4996, 0.8304, 0.5797], ["N", 0.5014, 0.3386, 0.5813], ["N", 0.6665, 0.6664, 0.5792], ["N", 0.8371, 0.9988, 0.58], ["N", 0.6734, 0.1638, 0.5823], ["N", 0.8301, 0.4962, 0.5778], ["N", 0.0008, 0.8294, 0.5784], ["N", 0.9985, 0.3315, 0.5802], ["Ga", 0.1669, 0.6669, 0.5378], ["Ga", 0.3325, 0.0008, 0.5389], ["Ga", 0.1676, 0.1673, 0.5389], ["Ga", 0.3343, 0.5006, 0.5387], ["Ga", 0.4994, 0.8325, 0.5385], ["Ga", 0.5001, 0.3347, 0.5395], ["Ga", 0.6658, 0.6657, 0.5383], ["Ga", 0.8338, 0.0004, 0.5384], ["Ga", 0.6684, 0.1665, 0.5396], ["Ga", 0.8325, 0.4993, 0.5375], ["Ga", 0.0003, 0.8325, 0.5378], ["Ga", 0.9993, 0.3322, 0.5385], ["N", 0.0, 0.5, 0.5249], ["N", 0.1667, 0.8333, 0.5249], ["N", 0.0, 0.0, 0.5249], ["N", 0.1667, 0.3333, 0.5249], ["N", 0.3333, 0.6667, 0.5249], ["N", 0.3333, 0.1667, 0.5249], ["N", 0.5, 0.5, 0.5249], ["N", 0.6667, 0.8333, 0.5249], ["N", 0.5, 0.0, 0.5249], ["N", 0.6667, 0.3333, 0.5249], ["N", 0.8333, 0.6667, 0.5249], ["N", 0.8333, 0.1667, 0.5249], ["Ga", 0.0, 0.5, 0.4835], ["Ga", 0.1667, 0.8333, 0.4835], ["Ga", 0.0, 0.0, 0.4835], ["Ga", 0.1667, 0.3333, 0.4835], ["Ga", 0.3333, 0.6667, 0.4835], ["Ga", 0.3333, 0.1667, 0.4835], ["Ga", 0.5, 0.5, 0.4835], ["Ga", 0.6667, 0.8333, 0.4835], ["Ga", 0.5, 0.0, 0.4835], ["Ga", 0.6667, 0.3333, 0.4835], ["Ga", 0.8333, 0.6667, 0.4835], ["Ga", 0.8333, 0.1667, 0.4835], ["N", 0.1667, 0.6667, 0.47], ["N", 0.3333, 1.0, 0.47], ["N", 0.1667, 0.1667, 0.47], ["N", 0.3333, 0.5, 0.47], ["N", 0.5, 0.8333, 0.47], ["N", 0.5, 0.3333, 0.47], ["N", 0.6667, 0.6667, 0.47], ["N", 0.8333, 1.0, 0.47], ["N", 0.6667, 0.1667, 0.47], ["N", 0.8333, 0.5, 0.47], ["N", 0.0, 0.8333, 0.47], ["N", 1.0, 0.3333, 0.47], ["Ga", 0.1667, 0.6667, 0.4286], ["Ga", 0.3333, 1.0, 0.4286], ["Ga", 0.1667, 0.1667, 0.4286], ["Ga", 0.3333, 0.5, 0.4286], ["Ga", 0.5, 0.8333, 0.4286], ["Ga", 0.5, 0.3333, 0.4286], ["Ga", 0.6667, 0.6667, 0.4286], ["Ga", 0.8333, 1.0, 0.4286], ["Ga", 0.6667, 0.1667, 0.4286], ["Ga", 0.8333, 0.5, 0.4286], ["Ga", 0.0, 0.8333, 0.4286], ["Ga", 1.0, 0.3333, 0.4286], ["N", 0.0, 0.5, 0.4151], ["N", 0.1667, 0.8333, 0.4151], ["N", 0.0, 0.0, 0.4151], ["N", 0.1667, 0.3333, 0.4151], ["N", 0.3333, 0.6667, 0.4151], ["N", 0.3333, 0.1667, 0.4151], ["N", 0.5, 0.5, 0.4151], ["N", 0.6667, 0.8333, 0.4151], ["N", 0.5, 0.0, 0.4151], ["N", 0.6667, 0.3333, 0.4151], ["N", 0.8333, 0.6667, 0.4151], ["N", 0.8333, 0.1667, 0.4151], ["Ga", 0.0, 0.5, 0.3737], ["Ga", 0.1667, 0.8333, 0.3737], ["Ga", 0.0, 0.0, 0.3737], ["Ga", 0.1667, 0.3333, 0.3737], ["Ga", 0.3333, 0.6667, 0.3737], ["Ga", 0.3333, 0.1667, 0.3737], ["Ga", 0.5, 0.5, 0.3737], ["Ga", 0.6667, 0.8333, 0.3737], ["Ga", 0.5, 0.0, 0.3737], ["Ga", 0.6667, 0.3333, 0.3737], ["Ga", 0.8333, 0.6667, 0.3737], ["Ga", 0.8333, 0.1667, 0.3737], ["N", 0.1667, 0.6667, 0.3601], ["N", 0.3333, 1.0, 0.3601], ["N", 0.1667, 0.1667, 0.3601], ["N", 0.3333, 0.5, 0.3601], ["N", 0.5, 0.8333, 0.3601], ["N", 0.5, 0.3333, 0.3601], ["N", 0.6667, 0.6667, 0.3601], ["N", 0.8333, 1.0, 0.3601], ["N", 0.6667, 0.1667, 0.3601], ["N", 0.8333, 0.5, 0.3601], ["N", 0.0, 0.8333, 0.3601], ["N", 1.0, 0.3333, 0.3601], ["H", 0.3333, 1.0, 0.3386], ["H", 0.1667, 0.1667, 0.3386], ["H", 0.3333, 0.5, 0.3386], ["H", 0.5, 0.8333, 0.3386], ["H", 0.6667, 0.6667, 0.3386], ["H", 0.6667, 0.1667, 0.3386], ["H", 0.8333, 0.5, 0.3386], ["H", 0.0, 0.8333, 0.3386], ["H", 1.0, 0.3333, 0.3386], ["Ga", 0.0043, 0.5016, 0.0014], ["Ga", 0.1686, 0.8339, 0.0004], ["Ga", 0.0022, 0.0012, 0.0019], ["Ga", 0.1657, 0.3308, 0.9995], ["Ga", 0.3347, 0.67, 0.002], ["Ga", 0.3325, 0.1634, 0.9994], ["Ga", 0.5027, 0.5051, 0.9985], ["Ga", 0.666, 0.8377, 0.003], ["Ga", 0.5012, 0.0079, 0.0012], ["Ga", 0.6746, 0.3339, 0.0004], ["Ga", 0.8389, 0.6775, 0.998], ["Ga", 0.8376, 0.1681, 0.0028], ["N", 0.1683, 0.6661, 0.0144], ["N", 0.3305, 0.9999, 0.0146], ["N", 0.1678, 0.1674, 0.0145], ["N", 0.335, 0.5001, 0.0125], ["N", 0.4975, 0.8387, 0.0149], ["N", 0.504, 0.3364, 0.0105], ["N", 0.6679, 0.6676, 0.0131], ["N", 0.8359, 0.0003, 0.0143], ["N", 0.6715, 0.1696, 0.0154], ["N", 0.8378, 0.5085, 0.0123], ["N", 0.0029, 0.836, 0.0139], ["N", 0.0056, 0.337, 0.0149], ["Ga", 0.1668, 0.6666, 0.0554], ["Ga", 0.3325, 0.9998, 0.0552], ["Ga", 0.167, 0.1669, 0.0551], ["Ga", 0.3334, 0.4993, 0.0545], ["Ga", 0.4992, 0.8344, 0.0557], ["Ga", 0.5004, 0.3337, 0.0539], ["Ga", 0.6671, 0.666, 0.0547], ["Ga", 0.8342, 0.0002, 0.0557], ["Ga", 0.667, 0.1669, 0.0558], ["Ga", 0.8342, 0.5019, 0.0544], ["Ga", 0.0003, 0.8333, 0.055], ["Ga", 0.0015, 0.3342, 0.0555], ["N", 0.0, 0.5, 0.0685], ["N", 0.1667, 0.8333, 0.0685], ["N", 0.0, 0.0, 0.0685], ["N", 0.1667, 0.3333, 0.0685], ["N", 0.3333, 0.6667, 0.0685], ["N", 0.3333, 0.1667, 0.0685], ["N", 0.5, 0.5, 0.0685], ["N", 0.6667, 0.8333, 0.0685], ["N", 0.5, 0.0, 0.0685], ["N", 0.6667, 0.3333, 0.0685], ["N", 0.8333, 0.6667, 0.0685], ["N", 0.8333, 0.1667, 0.0685], ["Ga", 0.0, 0.5, 0.1099], ["Ga", 0.1667, 0.8333, 0.1099], ["Ga", 0.0, 0.0, 0.1099], ["Ga", 0.1667, 0.3333, 0.1099], ["Ga", 0.3333, 0.6667, 0.1099], ["Ga", 0.3333, 0.1667, 0.1099], ["Ga", 0.5, 0.5, 0.1099], ["Ga", 0.6667, 0.8333, 0.1099], ["Ga", 0.5, 0.0, 0.1099], ["Ga", 0.6667, 0.3333, 0.1099], ["Ga", 0.8333, 0.6667, 0.1099], ["Ga", 0.8333, 0.1667, 0.1099], ["N", 0.1667, 0.6667, 0.1234], ["N", 0.3333, 1.0, 0.1234], ["N", 0.1667, 0.1667, 0.1234], ["N", 0.3333, 0.5, 0.1234], ["N", 0.5, 0.8333, 0.1234], ["N", 0.5, 0.3333, 0.1234], ["N", 0.6667, 0.6667, 0.1234], ["N", 0.8333, 1.0, 0.1234], ["N", 0.6667, 0.1667, 0.1234], ["N", 0.8333, 0.5, 0.1234], ["N", 0.0, 0.8333, 0.1234], ["N", 1.0, 0.3333, 0.1234], ["Ga", 0.1667, 0.6667, 0.1648], ["Ga", 0.3333, 1.0, 0.1648], ["Ga", 0.1667, 0.1667, 0.1648], ["Ga", 0.3333, 0.5, 0.1648], ["Ga", 0.5, 0.8333, 0.1648], ["Ga", 0.5, 0.3333, 0.1648], ["Ga", 0.6667, 0.6667, 0.1648], ["Ga", 0.8333, 1.0, 0.1648], ["Ga", 0.6667, 0.1667, 0.1648], ["Ga", 0.8333, 0.5, 0.1648], ["Ga", 0.0, 0.8333, 0.1648], ["Ga", 1.0, 0.3333, 0.1648], ["N", 0.0, 0.5, 0.1783], ["N", 0.1667, 0.8333, 0.1783], ["N", 0.0, 0.0, 0.1783], ["N", 0.1667, 0.3333, 0.1783], ["N", 0.3333, 0.6667, 0.1783], ["N", 0.3333, 0.1667, 0.1783], ["N", 0.5, 0.5, 0.1783], ["N", 0.6667, 0.8333, 0.1783], ["N", 0.5, 0.0, 0.1783], ["N", 0.6667, 0.3333, 0.1783], ["N", 0.8333, 0.6667, 0.1783], ["N", 0.8333, 0.1667, 0.1783], ["Ga", 0.0, 0.5, 0.2197], ["Ga", 0.1667, 0.8333, 0.2197], ["Ga", 0.0, 0.0, 0.2197], ["Ga", 0.1667, 0.3333, 0.2197], ["Ga", 0.3333, 0.6667, 0.2197], ["Ga", 0.3333, 0.1667, 0.2197], ["Ga", 0.5, 0.5, 0.2197], ["Ga", 0.6667, 0.8333, 0.2197], ["Ga", 0.5, 0.0, 0.2197], ["Ga", 0.6667, 0.3333, 0.2197], ["Ga", 0.8333, 0.6667, 0.2197], ["Ga", 0.8333, 0.1667, 0.2197], ["N", 0.1667, 0.6667, 0.2332], ["N", 0.3333, 1.0, 0.2332], ["N", 0.1667, 0.1667, 0.2332], ["N", 0.3333, 0.5, 0.2332], ["N", 0.5, 0.8333, 0.2332], ["N", 0.5, 0.3333, 0.2332], ["N", 0.6667, 0.6667, 0.2332], ["N", 0.8333, 1.0, 0.2332], ["N", 0.6667, 0.1667, 0.2332], ["N", 0.8333, 0.5, 0.2332], ["N", 0.0, 0.8333, 0.2332], ["N", 1.0, 0.3333, 0.2332], ["H", 0.3333, 1.0, 0.2548], ["H", 0.1667, 0.1667, 0.2548], ["H", 0.3333, 0.5, 0.2548], ["H", 0.5, 0.8333, 0.2548], ["H", 0.6667, 0.6667, 0.2548], ["H", 0.6667, 0.1667, 0.2548], ["H", 0.8333, 0.5, 0.2548], ["H", 0.0, 0.8333, 0.2548], ["H", 1.0, 0.3333, 0.2548], ["Si", 0.079, 0.877, 0.6502], ["O", 0.4532, 0.9659, 0.7829], ["O", 0.4973, 0.0754, 0.9666], ["O", 0.4923, 0.2303, 0.8281], ["Si", 0.0559, 0.2468, 0.6538], ["O", 0.1886, 0.537, 0.8043], ["O", 0.6286, 0.9935, 0.8252], ["O", 0.348, 0.6752, 0.9609], ["O", 0.5474, 0.0404, 0.9081], ["O", 0.858, 0.1932, 0.9649], ["O", 0.3139, 0.796, 0.9088], ["Hf", 0.3729, 0.8659, 0.6627], ["O", 0.6096, 0.702, 0.7998], ["O", 0.5055, 0.5577, 0.9576], ["Si", 0.6796, 0.7819, 0.8981], ["O", 0.2537, 0.0461, 0.8145], ["Hf", 0.4269, 0.0305, 0.8222], ["O", 0.6788, 0.7155, 0.6757], ["Si", 0.5654, 0.7084, 0.6514], ["O", 0.0139, 0.3508, 0.8812], ["O", 0.2245, 0.6734, 0.6858], ["O", 0.7563, 0.134, 0.8716], ["O", 0.065, 0.1307, 0.7984], ["Hf", 0.3275, 0.6476, 0.7258], ["O", 0.717, 0.8027, 0.7288], ["Hf", 0.5702, 0.1881, 0.9335], ["O", 0.0398, 0.3486, 0.6758], ["O", 0.229, 0.9899, 0.6643], ["O", 0.6708, 0.8658, 0.8713], ["O", 0.155, 0.143, 0.9148], ["Si", 0.7683, 0.4622, 0.7054], ["O", 0.6457, 0.3027, 0.7015], ["Hf", 0.9824, 0.5681, 0.8669], ["O", 0.9498, 0.4159, 0.7737], ["O", 0.729, 0.341, 0.9621], ["Si", 0.9715, 0.3947, 0.7402], ["O", 0.3706, 0.4591, 0.8384], ["O", 0.493, 0.57, 0.6326], ["O", 0.4172, 0.6826, 0.765], ["Si", 0.7277, 0.005, 0.8516], ["O", 0.6894, 0.3576, 0.6318], ["O", 0.8495, 0.5177, 0.6752], ["O", 0.9626, 0.8636, 0.799], ["Si", 0.1613, 0.1623, 0.9488], ["O", 0.3557, 0.8394, 0.7316], ["O", 0.8809, 0.0373, 0.8405], ["Si", 0.8465, 0.2862, 0.8848], ["O", 0.4012, 0.9546, 0.8609], ["O", 0.989, 0.0086, 0.7479], ["O", 0.6879, 0.8375, 0.6314], ["Si", 0.4936, 0.1663, 0.7031], ["O", 0.3146, 0.0333, 0.9061], ["Hf", 0.172, 0.6757, 0.9363], ["O", 0.8493, 0.7321, 0.9604], ["O", 0.131, 0.9983, 0.8663], ["Si", 0.3936, 0.9484, 0.8946], ["O", 0.8243, 0.639, 0.6293], ["Si", 0.6386, 0.6639, 0.7106], ["Si", 0.2809, 0.159, 0.6637], ["Hf", 0.4161, 0.5612, 0.798], ["O", 0.8058, 0.2778, 0.9193], ["O", 0.9722, 0.2934, 0.8199], ["O", 0.904, 0.2296, 0.7353], ["O", 0.1559, 0.295, 0.961], ["Si", 0.5047, 0.7089, 0.9508], ["O", 0.2012, 0.6018, 0.8575], ["Si", 0.9564, 0.9835, 0.7808], ["O", 0.2874, 0.6617, 0.6309], ["O", 0.47, 0.1155, 0.7365], ["O", 0.8868, 0.4648, 0.7255], ["O", 0.9636, 0.829, 0.6746], ["Hf", 0.0769, 0.8708, 0.8315], ["O", 0.2106, 0.7967, 0.8219], ["Hf", 0.5052, 0.4893, 0.9153], ["O", 0.8025, 0.974, 0.7814], ["Si", 0.2525, 0.6772, 0.826], ["O", 0.9722, 0.5283, 0.8246], ["O", 0.5227, 0.3282, 0.9205], ["O", 0.1318, 0.788, 0.6323], ["O", 0.9166, 0.1345, 0.6349], ["O", 0.9589, 0.724, 0.8585], ["Hf", 0.3314, 0.2583, 0.8202], ["O", 0.3845, 0.2145, 0.6907], ["Hf", 0.8545, 0.9174, 0.6607], ["O", 0.1592, 0.3709, 0.6313], ["O", 0.0296, 0.5924, 0.9083], ["Hf", 0.8234, 0.0201, 0.7328], ["O", 0.5306, 0.7225, 0.917], ["O", 0.6201, 0.9767, 0.7478], ["O", 0.1492, 0.7917, 0.9633], ["Si", 0.4708, 0.9772, 0.7478], ["O", 0.631, 0.8388, 0.9656], ["Si", 0.8216, 0.5017, 0.6418], ["O", 0.9659, 0.4986, 0.6303], ["O", 0.1482, 0.237, 0.8461], ["Hf", 0.1318, 0.5344, 0.6558], ["Hf", 0.5918, 0.8658, 0.7884], ["O", 0.1394, 0.1727, 0.6675], ["O", 0.8118, 0.8753, 0.9187], ["Si", 0.0123, 0.4406, 0.8043], ["Si", 0.9238, 0.8617, 0.939], ["O", 0.3246, 0.4429, 0.9], ["O", 0.3467, 0.2177, 0.6331], ["O", 0.6631, 0.6295, 0.8925], ["O", 0.0082, 0.4757, 0.9607], ["O", 0.8506, 0.0268, 0.6909], ["O", 0.4618, 0.9699, 0.6296], ["O", 0.0449, 0.8749, 0.9179], ["O", 0.0112, 0.0098, 0.9601], ["O", 0.6998, 0.5569, 0.7149], ["O", 0.803, 0.3945, 0.873], ["O", 0.4899, 0.7778, 0.6683], ["Si", 0.0091, 0.1729, 0.8261], ["Si", 0.8673, 0.3298, 0.9513], ["O", 0.293, 0.1562, 0.9617], ["O", 0.4793, 0.0337, 0.6863], ["O", 0.14, 0.4906, 0.7346], ["O", 0.3772, 0.3699, 0.7869], ["Si", 0.1592, 0.0104, 0.8993], ["Hf", 0.2156, 0.4247, 0.8667], ["O", 0.415, 0.7373, 0.8203], ["O", 0.4694, 0.5938, 0.7125], ["O", 0.0158, 0.9559, 0.6299]]}, "structure_after_r2scan": {"lattice_angstrom": [[9.567, 5.524, 0.0], [-9.567, 5.524, 0.0], [0.0, 0.0, 47.284]], "sites_fractional": [["Ga", 0.9968, 0.4999, 0.5907], ["Ga", 0.1661, 0.8277, 0.5931], ["Ga", 0.0049, 0.9965, 0.5919], ["Ga", 0.1708, 0.3386, 0.5928], ["Ga", 0.3314, 0.6653, 0.5933], ["Ga", 0.3365, 0.1718, 0.5953], ["Ga", 0.5014, 0.507, 0.5958], ["Ga", 0.6688, 0.8326, 0.5914], ["Ga", 0.4986, 0.9974, 0.5931], ["Ga", 0.6672, 0.3319, 0.5937], ["Ga", 0.8329, 0.6641, 0.5911], ["Ga", 0.846, 0.1626, 0.5966], ["N", 0.1653, 0.6646, 0.5785], ["N", 0.3306, 0.0019, 0.5804], ["N", 0.168, 0.1689, 0.5806], ["N", 0.3358, 0.5014, 0.5795], ["N", 0.5005, 0.8305, 0.5796], ["N", 0.502, 0.3382, 0.5812], ["N", 0.6671, 0.666, 0.5791], ["N", 0.8378, 0.9985, 0.5799], ["N", 0.6739, 0.1642, 0.5823], ["N", 0.8311, 0.4967, 0.5778], ["N", 0.0016, 0.8297, 0.5785], ["N", 0.9994, 0.332, 0.5803], ["Ga", 0.1668, 0.6669, 0.5379], ["Ga", 0.3324, 0.0007, 0.539], ["Ga", 0.1676, 0.1673, 0.5389], ["Ga", 0.3343, 0.5005, 0.5387], ["Ga", 0.4996, 0.8326, 0.5385], ["Ga", 0.5003, 0.3347, 0.5395], ["Ga", 0.666, 0.6657, 0.5383], ["Ga", 0.8339, 0.0004, 0.5385], ["Ga", 0.6686, 0.1666, 0.5398], ["Ga", 0.8327, 0.4994, 0.5376], ["Ga", 0.0004, 0.8325, 0.5379], ["Ga", 0.9993, 0.3324, 0.5387], ["N", 0.0, 0.5, 0.5249], ["N", 0.1667, 0.8333, 0.5249], ["N", 0.0, 0.0, 0.5249], ["N", 0.1667, 0.3333, 0.5249], ["N", 0.3333, 0.6667, 0.5249], ["N", 0.3333, 0.1667, 0.5249], ["N", 0.5, 0.5, 0.5249], ["N", 0.6667, 0.8333, 0.5249], ["N", 0.5, 0.0, 0.5249], ["N", 0.6667, 0.3333, 0.5249], ["N", 0.8333, 0.6667, 0.5249], ["N", 0.8333, 0.1667, 0.5249], ["Ga", 0.0, 0.5, 0.4835], ["Ga", 0.1667, 0.8333, 0.4835], ["Ga", 0.0, 0.0, 0.4835], ["Ga", 0.1667, 0.3333, 0.4835], ["Ga", 0.3333, 0.6667, 0.4835], ["Ga", 0.3333, 0.1667, 0.4835], ["Ga", 0.5, 0.5, 0.4835], ["Ga", 0.6667, 0.8333, 0.4835], ["Ga", 0.5, 0.0, 0.4835], ["Ga", 0.6667, 0.3333, 0.4835], ["Ga", 0.8333, 0.6667, 0.4835], ["Ga", 0.8333, 0.1667, 0.4835], ["N", 0.1667, 0.6667, 0.47], ["N", 0.3333, 1.0, 0.47], ["N", 0.1667, 0.1667, 0.47], ["N", 0.3333, 0.5, 0.47], ["N", 0.5, 0.8333, 0.47], ["N", 0.5, 0.3333, 0.47], ["N", 0.6667, 0.6667, 0.47], ["N", 0.8333, 1.0, 0.47], ["N", 0.6667, 0.1667, 0.47], ["N", 0.8333, 0.5, 0.47], ["N", 0.0, 0.8333, 0.47], ["N", 1.0, 0.3333, 0.47], ["Ga", 0.1667, 0.6667, 0.4286], ["Ga", 0.3333, 1.0, 0.4286], ["Ga", 0.1667, 0.1667, 0.4286], ["Ga", 0.3333, 0.5, 0.4286], ["Ga", 0.5, 0.8333, 0.4286], ["Ga", 0.5, 0.3333, 0.4286], ["Ga", 0.6667, 0.6667, 0.4286], ["Ga", 0.8333, 1.0, 0.4286], ["Ga", 0.6667, 0.1667, 0.4286], ["Ga", 0.8333, 0.5, 0.4286], ["Ga", 0.0, 0.8333, 0.4286], ["Ga", 1.0, 0.3333, 0.4286], ["N", 0.0, 0.5, 0.4151], ["N", 0.1667, 0.8333, 0.4151], ["N", 0.0, 0.0, 0.4151], ["N", 0.1667, 0.3333, 0.4151], ["N", 0.3333, 0.6667, 0.4151], ["N", 0.3333, 0.1667, 0.4151], ["N", 0.5, 0.5, 0.4151], ["N", 0.6667, 0.8333, 0.4151], ["N", 0.5, 0.0, 0.4151], ["N", 0.6667, 0.3333, 0.4151], ["N", 0.8333, 0.6667, 0.4151], ["N", 0.8333, 0.1667, 0.4151], ["Ga", 0.0, 0.5, 0.3737], ["Ga", 0.1667, 0.8333, 0.3737], ["Ga", 0.0, 0.0, 0.3737], ["Ga", 0.1667, 0.3333, 0.3737], ["Ga", 0.3333, 0.6667, 0.3737], ["Ga", 0.3333, 0.1667, 0.3737], ["Ga", 0.5, 0.5, 0.3737], ["Ga", 0.6667, 0.8333, 0.3737], ["Ga", 0.5, 0.0, 0.3737], ["Ga", 0.6667, 0.3333, 0.3737], ["Ga", 0.8333, 0.6667, 0.3737], ["Ga", 0.8333, 0.1667, 0.3737], ["N", 0.1667, 0.6667, 0.3601], ["N", 0.3333, 1.0, 0.3601], ["N", 0.1667, 0.1667, 0.3601], ["N", 0.3333, 0.5, 0.3601], ["N", 0.5, 0.8333, 0.3601], ["N", 0.5, 0.3333, 0.3601], ["N", 0.6667, 0.6667, 0.3601], ["N", 0.8333, 1.0, 0.3601], ["N", 0.6667, 0.1667, 0.3601], ["N", 0.8333, 0.5, 0.3601], ["N", 0.0, 0.8333, 0.3601], ["N", 1.0, 0.3333, 0.3601], ["H", 0.3333, 1.0, 0.3386], ["H", 0.1667, 0.1667, 0.3386], ["H", 0.3333, 0.5, 0.3386], ["H", 0.5, 0.8333, 0.3386], ["H", 0.6667, 0.6667, 0.3386], ["H", 0.6667, 0.1667, 0.3386], ["H", 0.8333, 0.5, 0.3386], ["H", 0.0, 0.8333, 0.3386], ["H", 1.0, 0.3333, 0.3386], ["Ga", 0.0015, 0.5003, 0.0007], ["Ga", 0.1663, 0.8331, 0.9998], ["Ga", 0.0002, 0.0006, 0.0015], ["Ga", 0.164, 0.33, 0.999], ["Ga", 0.3323, 0.6691, 0.0014], ["Ga", 0.3298, 0.1623, 0.9992], ["Ga", 0.5004, 0.5049, 0.9983], ["Ga", 0.6636, 0.8366, 0.0025], ["Ga", 0.4991, 0.0064, 0.0005], ["Ga", 0.6718, 0.3336, 0.0001], ["Ga", 0.8371, 0.6772, 0.9977], ["Ga", 0.835, 0.1677, 0.0021], ["N", 0.1658, 0.6649, 0.014], ["N", 0.3288, 0.9991, 0.0143], ["N", 0.1655, 0.1667, 0.0144], ["N", 0.3327, 0.4995, 0.0124], ["N", 0.4953, 0.8374, 0.0147], ["N", 0.5015, 0.3359, 0.0105], ["N", 0.6664, 0.6674, 0.013], ["N", 0.8338, 0.0, 0.014], ["N", 0.6691, 0.1691, 0.0151], ["N", 0.8359, 0.5078, 0.0121], ["N", 0.0011, 0.8359, 0.0138], ["N", 0.0037, 0.3362, 0.0145], ["Ga", 0.1666, 0.6665, 0.0551], ["Ga", 0.3324, 0.9997, 0.0549], ["Ga", 0.1666, 0.1668, 0.055], ["Ga", 0.333, 0.4993, 0.0544], ["Ga", 0.4989, 0.8344, 0.0555], ["Ga", 0.5, 0.3336, 0.0538], ["Ga", 0.667, 0.666, 0.0545], ["Ga", 0.8339, 0.0003, 0.0554], ["Ga", 0.6666, 0.1666, 0.0555], ["Ga", 0.834, 0.5019, 0.0542], ["Ga", 0.0002, 0.8334, 0.0548], ["Ga", 0.0014, 0.3341, 0.0552], ["N", 0.0, 0.5, 0.0685], ["N", 0.1667, 0.8333, 0.0685], ["N", 0.0, 0.0, 0.0685], ["N", 0.1667, 0.3333, 0.0685], ["N", 0.3333, 0.6667, 0.0685], ["N", 0.3333, 0.1667, 0.0685], ["N", 0.5, 0.5, 0.0685], ["N", 0.6667, 0.8333, 0.0685], ["N", 0.5, 0.0, 0.0685], ["N", 0.6667, 0.3333, 0.0685], ["N", 0.8333, 0.6667, 0.0685], ["N", 0.8333, 0.1667, 0.0685], ["Ga", 0.0, 0.5, 0.1099], ["Ga", 0.1667, 0.8333, 0.1099], ["Ga", 0.0, 0.0, 0.1099], ["Ga", 0.1667, 0.3333, 0.1099], ["Ga", 0.3333, 0.6667, 0.1099], ["Ga", 0.3333, 0.1667, 0.1099], ["Ga", 0.5, 0.5, 0.1099], ["Ga", 0.6667, 0.8333, 0.1099], ["Ga", 0.5, 0.0, 0.1099], ["Ga", 0.6667, 0.3333, 0.1099], ["Ga", 0.8333, 0.6667, 0.1099], ["Ga", 0.8333, 0.1667, 0.1099], ["N", 0.1667, 0.6667, 0.1234], ["N", 0.3333, 1.0, 0.1234], ["N", 0.1667, 0.1667, 0.1234], ["N", 0.3333, 0.5, 0.1234], ["N", 0.5, 0.8333, 0.1234], ["N", 0.5, 0.3333, 0.1234], ["N", 0.6667, 0.6667, 0.1234], ["N", 0.8333, 1.0, 0.1234], ["N", 0.6667, 0.1667, 0.1234], ["N", 0.8333, 0.5, 0.1234], ["N", 0.0, 0.8333, 0.1234], ["N", 1.0, 0.3333, 0.1234], ["Ga", 0.1667, 0.6667, 0.1648], ["Ga", 0.3333, 1.0, 0.1648], ["Ga", 0.1667, 0.1667, 0.1648], ["Ga", 0.3333, 0.5, 0.1648], ["Ga", 0.5, 0.8333, 0.1648], ["Ga", 0.5, 0.3333, 0.1648], ["Ga", 0.6667, 0.6667, 0.1648], ["Ga", 0.8333, 1.0, 0.1648], ["Ga", 0.6667, 0.1667, 0.1648], ["Ga", 0.8333, 0.5, 0.1648], ["Ga", 0.0, 0.8333, 0.1648], ["Ga", 1.0, 0.3333, 0.1648], ["N", 0.0, 0.5, 0.1783], ["N", 0.1667, 0.8333, 0.1783], ["N", 0.0, 0.0, 0.1783], ["N", 0.1667, 0.3333, 0.1783], ["N", 0.3333, 0.6667, 0.1783], ["N", 0.3333, 0.1667, 0.1783], ["N", 0.5, 0.5, 0.1783], ["N", 0.6667, 0.8333, 0.1783], ["N", 0.5, 0.0, 0.1783], ["N", 0.6667, 0.3333, 0.1783], ["N", 0.8333, 0.6667, 0.1783], ["N", 0.8333, 0.1667, 0.1783], ["Ga", 0.0, 0.5, 0.2197], ["Ga", 0.1667, 0.8333, 0.2197], ["Ga", 0.0, 0.0, 0.2197], ["Ga", 0.1667, 0.3333, 0.2197], ["Ga", 0.3333, 0.6667, 0.2197], ["Ga", 0.3333, 0.1667, 0.2197], ["Ga", 0.5, 0.5, 0.2197], ["Ga", 0.6667, 0.8333, 0.2197], ["Ga", 0.5, 0.0, 0.2197], ["Ga", 0.6667, 0.3333, 0.2197], ["Ga", 0.8333, 0.6667, 0.2197], ["Ga", 0.8333, 0.1667, 0.2197], ["N", 0.1667, 0.6667, 0.2332], ["N", 0.3333, 1.0, 0.2332], ["N", 0.1667, 0.1667, 0.2332], ["N", 0.3333, 0.5, 0.2332], ["N", 0.5, 0.8333, 0.2332], ["N", 0.5, 0.3333, 0.2332], ["N", 0.6667, 0.6667, 0.2332], ["N", 0.8333, 1.0, 0.2332], ["N", 0.6667, 0.1667, 0.2332], ["N", 0.8333, 0.5, 0.2332], ["N", 0.0, 0.8333, 0.2332], ["N", 1.0, 0.3333, 0.2332], ["H", 0.3333, 1.0, 0.2548], ["H", 0.1667, 0.1667, 0.2548], ["H", 0.3333, 0.5, 0.2548], ["H", 0.5, 0.8333, 0.2548], ["H", 0.6667, 0.6667, 0.2548], ["H", 0.6667, 0.1667, 0.2548], ["H", 0.8333, 0.5, 0.2548], ["H", 0.0, 0.8333, 0.2548], ["H", 1.0, 0.3333, 0.2548], ["Si", 0.0807, 0.8773, 0.6506], ["O", 0.4488, 0.9629, 0.7825], ["O", 0.4923, 0.0651, 0.9654], ["O", 0.4906, 0.2249, 0.8288], ["Si", 0.0566, 0.2451, 0.6535], ["O", 0.1826, 0.5321, 0.8036], ["O", 0.6252, 0.9892, 0.8253], ["O", 0.3413, 0.6705, 0.9605], ["O", 0.5439, 0.0373, 0.9069], ["O", 0.8512, 0.1918, 0.9643], ["O", 0.3101, 0.7914, 0.9089], ["Hf", 0.3742, 0.8671, 0.663], ["O", 0.607, 0.701, 0.7993], ["O", 0.5009, 0.5552, 0.9577], ["Si", 0.6763, 0.7784, 0.898], ["O", 0.2519, 0.0438, 0.8142], ["Hf", 0.4241, 0.026, 0.822], ["O", 0.6772, 0.7121, 0.6755], ["Si", 0.5656, 0.7072, 0.6511], ["O", 0.0103, 0.346, 0.8821], ["O", 0.2278, 0.6718, 0.6854], ["O", 0.7564, 0.1277, 0.8719], ["O", 0.0609, 0.1302, 0.798], ["Hf", 0.3217, 0.6441, 0.7258], ["O", 0.7115, 0.8013, 0.7284], ["Hf", 0.5599, 0.1812, 0.9325], ["O", 0.038, 0.3463, 0.6752], ["O", 0.2303, 0.9904, 0.6646], ["O", 0.666, 0.8592, 0.871], ["O", 0.1527, 0.1397, 0.9144], ["Si", 0.7665, 0.463, 0.706], ["O", 0.6478, 0.3027, 0.7018], ["Hf", 0.9754, 0.5633, 0.8656], ["O", 0.9431, 0.3973, 0.7738], ["O", 0.7188, 0.3368, 0.9616], ["Si", 0.9656, 0.3908, 0.7398], ["O", 0.3632, 0.4557, 0.838], ["O", 0.494, 0.5683, 0.6324], ["O", 0.4129, 0.6777, 0.7647], ["Si", 0.725, 0.9995, 0.8514], ["O", 0.6918, 0.361, 0.6317], ["O", 0.8475, 0.5186, 0.6758], ["O", 0.9615, 0.8638, 0.7977], ["Si", 0.1595, 0.1599, 0.9484], ["O", 0.3524, 0.8372, 0.7309], ["O", 0.8774, 0.0303, 0.84], ["Si", 0.8428, 0.2811, 0.8846], ["O", 0.3904, 0.9441, 0.8605], ["O", 0.9854, 0.0114, 0.7471], ["O", 0.6893, 0.8351, 0.6309], ["Si", 0.4952, 0.1672, 0.7032], ["O", 0.3114, 0.0288, 0.9061], ["Hf", 0.1631, 0.6719, 0.9356], ["O", 0.8458, 0.7308, 0.9602], ["O", 0.1289, 0.9933, 0.866], ["Si", 0.3887, 0.9425, 0.8942], ["O", 0.8289, 0.6422, 0.6294], ["Si", 0.6336, 0.6617, 0.7104], ["Si", 0.2831, 0.1594, 0.6637], ["Hf", 0.4143, 0.558, 0.7977], ["O", 0.7969, 0.2751, 0.9188], ["O", 0.9716, 0.2902, 0.8216], ["O", 0.8959, 0.2278, 0.7325], ["O", 0.1551, 0.2934, 0.9606], ["Si", 0.4988, 0.7056, 0.9505], ["O", 0.1931, 0.5957, 0.8566], ["Si", 0.9528, 0.9838, 0.7801], ["O", 0.2875, 0.6599, 0.6305], ["O", 0.4669, 0.1138, 0.7362], ["O", 0.8846, 0.4686, 0.7267], ["O", 0.9658, 0.8278, 0.675], ["Hf", 0.0734, 0.868, 0.8305], ["O", 0.203, 0.7903, 0.8206], ["Hf", 0.5004, 0.4869, 0.9153], ["O", 0.7984, 0.9729, 0.7809], ["Si", 0.2466, 0.6725, 0.8252], ["O", 0.963, 0.5205, 0.8236], ["O", 0.5149, 0.3244, 0.92], ["O", 0.1358, 0.79, 0.6325], ["O", 0.92, 0.1335, 0.6342], ["O", 0.9544, 0.72, 0.8571], ["Hf", 0.3322, 0.2558, 0.8207], ["O", 0.388, 0.217, 0.6904], ["Hf", 0.8537, 0.9123, 0.661], ["O", 0.1618, 0.3701, 0.6312], ["O", 0.023, 0.5907, 0.9074], ["Hf", 0.8184, 0.0194, 0.732], ["O", 0.5267, 0.7197, 0.9168], ["O", 0.6158, 0.9749, 0.7472], ["O", 0.1428, 0.7887, 0.9629], ["Si", 0.4666, 0.9748, 0.7475], ["O", 0.6245, 0.836, 0.9653], ["Si", 0.8236, 0.5039, 0.6423], ["O", 0.9677, 0.5006, 0.6307], ["O", 0.1455, 0.2299, 0.8467], ["Hf", 0.1343, 0.533, 0.6557], ["Hf", 0.5883, 0.8635, 0.788], ["O", 0.1418, 0.1734, 0.6673], ["O", 0.8082, 0.8736, 0.9186], ["Si", 0.0075, 0.4328, 0.8043], ["Si", 0.9207, 0.86, 0.9388], ["O", 0.3208, 0.4399, 0.8995], ["O", 0.3473, 0.2151, 0.6329], ["O", 0.6601, 0.6261, 0.8928], ["O", 0.9998, 0.473, 0.9601], ["O", 0.8488, 0.0242, 0.6902], ["O", 0.4602, 0.9672, 0.6296], ["O", 0.041, 0.8717, 0.9176], ["O", 0.0087, 0.0084, 0.9598], ["O", 0.6945, 0.5548, 0.7151], ["O", 0.798, 0.3865, 0.8717], ["O", 0.4923, 0.7795, 0.6675], ["Si", 0.0073, 0.1679, 0.8266], ["Si", 0.8576, 0.3271, 0.9507], ["O", 0.2904, 0.1525, 0.9615], ["O", 0.483, 0.0362, 0.6859], ["O", 0.1339, 0.4867, 0.734], ["O", 0.3797, 0.3668, 0.7874], ["Si", 0.1562, 0.0067, 0.899], ["Hf", 0.2095, 0.4197, 0.8663], ["O", 0.4092, 0.7333, 0.8196], ["O", 0.4644, 0.5923, 0.7115], ["O", 0.0168, 0.9543, 0.63]]}, "definitions": "The barrier for holes is the channel's valence edge less the insulator's, and that for electrons is the insulator's conduction edge less the channel's. By our own rule, the glass's valence edge passes over one filled level for every 20 anions, which in oxides usually puts it 0.2 to 0.7 eV under the highest, and with nitrogen can put it further. Its conduction edge passes over up to as many empty levels that are spread over fewer than ten atoms.", "run_times": ["r²SCAN and HSE06 on the channel's crystal (4 atoms): 11 s on 16 vCPUs (Intel Xeon).", "melt, quench and vibrations of the glass with PET-MAD, 6 runs (105 atoms): 2,410 to 2,754 s each on 4 vCPUs (AMD EPYC).", "r²SCAN relaxation of the glass in the DFT code, 6 runs (105 atoms): 123 to 707 s each on 16 vCPUs (AMD EPYC, Intel Xeon).", "levels of the glass in the DFT code, once with HSE06 and twice with dielectric-dependent PBE0, 6 runs (105 atoms): 325 to 522 s each on 16 vCPUs (AMD EPYC).", "melt and quench of the insulator on the channel with PET-MAD, 10 runs (291 atoms): 1,073 to 6,388 s each on 16 vCPUs (AMD EPYC, Intel Xeon).", "r²SCAN relaxation of the stack in the DFT code, 10 runs (381 atoms): 471 to 1,426 s each on 16 vCPUs (AMD EPYC, Intel Xeon)."]}